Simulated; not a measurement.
{"formula": "Y3PtSe2", "space_group": "Fddd", "property": "orbital make-up of the electronic states", "method": {"name": "r²SCAN, with Löwdin's projections of the states", "program": "our DFT code", "known_error": "In our tests on 61 crystals, our DFT code and VASP agreed within 0.05 eV on a centre and 1 point on a share nine times in ten, but another choice of orbitals often changes a share by 10 to 60% of itself, and typically moves a centre by 0.1 eV, or by 0.3 for an early metal's d and 0.7 for a metal's p."}, "notes": ["Our DFT code projects the states on free atoms' orbitals, made orthogonal by Löwdin's method, and our own script averages over energy, so counts and shares are approximate.", "A shell's centre is the mean energy of the middle 80% of its filled states, over all its element's atoms, and its marks are the means around their 10% and 90% points. Its count includes its share of the bonds, so a formally empty shell has one too.", "Energies are from the Fermi level, and states are counted down to −12 eV, or −17 for Y 4d and Se 4p. A shell may have gaps between its marks, so its centre is a mean and needn't be a level. Weight in a distant band can pull a mark far out, and the centre too.", "Densities of states are of both spins, and are converged to about 5%, except beside narrow peaks and in dips. Those at the Fermi level are averaged over about 0.1 eV, so beside a steep edge they take in its tail.", "The rest of the states lies in shells that aren't named, such as most elements' outer s, or in no orbital, as between the atoms. Most metals' empty p shells aren't projected on, so their neighbours' counts and shares take in part of that weight.", "The d shell of Y is wide enough to take in part of the neighbours' states, so its weight in the filled states and at the Fermi level can be too high.", "These states are calculated without spin–orbit coupling, which would split Pt 5d and Se 4p."], "structure": {"origin_choice": 2, "cell": {"a": 8.395, "b": 11.615, "c": 24.256}, "sites": [["Y", "16e", 0.3605, 0.125, 0.125], ["Y", "32h", 0.1177, 0.3655, 0.2117], ["Pt", "16g", 0.125, 0.125, 0.0416], ["Se", "16g", 0.125, 0.125, 0.3777], ["Se", "16g", 0.125, 0.125, 0.5445]], "relaxed_in": "r²SCAN", "starting_structure": "a calculated one from the Alexandria database"}, "values": {"filled_shells": {"Y 4d": {"electrons_per_atom": 2.0, "centre_eV": -3.13, "lower_mark_eV": null, "upper_mark_eV": -0.3}, "Pt 5d": {"electrons_per_atom": 9.0, "centre_eV": -3.77, "lower_mark_eV": -4.4, "upper_mark_eV": -3.2}, "Se 4p": {"electrons_per_atom": 4.7, "centre_eV": -4.43, "lower_mark_eV": -5.6, "upper_mark_eV": -3.3}}, "states_at_the_fermi_level_per_eV_per_atom": 0.47, "mean_states_per_eV_per_atom_in_ranges_from_the_fermi_level": {"−1.5 to 0 eV": 0.33, "−0.3 to 0 eV": 0.51, "0 to 0.3 eV": 0.54, "0 to 1.5 eV": 0.48}, "shares_at_the_fermi_level_percent": {"Y 4d": 73, "Se 4p": 6, "Pt 5d": 3, "the rest": 18}, "states_at_the_fermi_level_per_eV_per_atom_of_its_element": {"Y 4d": 0.69, "Pt 5d": 0.097, "Se 4p": 0.08}}, "ground_state": {"method": "r²SCAN", "program": "our DFT code", "energy_above_hull_meV_per_atom": 30, "magnetic_order": "none"}, "notes_on_the_results": {"notes": ["Part of Y 4d lies far down, among the s bands, which pull its lower mark down to −7.8 eV, so that isn't given as a value.", "Within 1.5 eV of the Fermi level the density of states, per eV and atom and averaged over about 0.1 eV, is highest (0.71) at +0.40 eV. It stays above half of that from −0.88 to +0.83 eV. Unaveraged, it is under 0.002, as in a gap or a very light band, from about −2.98 to −1.08 eV."]}, "run_times": {"this_property": ["Our DFT code, r²SCAN single point with density of states (24 atoms, 6×6×6 k-mesh, 10×10×10 k-mesh for the density of states): 1.8 min on 16 vCPUs (AMD EPYC)."]}}